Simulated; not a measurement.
{"formula": "Y10PtAl3", "space_group": "P6_3/mmc", "property": "orbital make-up of the electronic states", "method": {"name": "r²SCAN, with Löwdin's projections of the states", "program": "our DFT code", "known_error": "In our tests on 61 crystals, our DFT code and VASP agreed within 0.05 eV on a centre and 1 point on a share nine times in ten, but another choice of orbitals often changes a share by 10 to 60% of itself, and typically moves a centre by 0.1 eV, or by 0.3 for an early metal's d and 0.7 for a metal's p."}, "notes": ["Our DFT code projects the states on free atoms' orbitals, made orthogonal by Löwdin's method, and our own script averages over energy, so counts and shares are approximate.", "A shell's centre is the mean energy of the middle 80% of its filled states, over all its element's atoms, and its marks are the means around their 10% and 90% points. Its count includes its share of the bonds, so a formally empty shell has one too.", "Energies are from the Fermi level, and states are counted down to −12 eV, or −17 for Y 4d and Al 3p. A shell may have gaps between its marks, so its centre is a mean and needn't be a level. Weight in a distant band can pull a mark far out, and the centre too.", "Densities of states are of both spins, and are converged to about 5%, except beside narrow peaks and in dips. Those at the Fermi level are averaged over about 0.1 eV, so beside a steep edge they take in its tail.", "The rest of the states lies in shells that aren't named, such as most elements' outer s, or in no orbital, as between the atoms. Most metals' empty p shells aren't projected on, so their neighbours' counts and shares take in part of that weight.", "The d shell of Y is wide enough to take in part of the neighbours' states, so its weight in the filled states and at the Fermi level can be too high.", "These states are calculated without spin–orbit coupling, which would split Pt 5d."], "caution": "The crystal's structure or ground state is in some doubt; see the notes after the results.", "values": {"filled_shells": {"Y 4d": {"electrons_per_atom": 2.0, "centre_eV": -1.33, "lower_mark_eV": -4.0, "upper_mark_eV": -0.2}, "Pt 5d": {"electrons_per_atom": 8.9, "centre_eV": -3.98, "lower_mark_eV": -4.1, "upper_mark_eV": -3.6}, "Al 3p": {"electrons_per_atom": 2.5, "centre_eV": -1.73, "lower_mark_eV": -3.7, "upper_mark_eV": -0.5}}, "states_at_the_fermi_level_per_eV_per_atom": 0.74, "mean_states_per_eV_per_atom_in_ranges_from_the_fermi_level": {"−1.5 to 0 eV": 0.9, "−0.3 to 0 eV": 0.88, "0 to 0.3 eV": 0.86, "0 to 1.5 eV": 1.05}, "shares_at_the_fermi_level_percent": {"Y 4d": 77, "Al 3p": 10, "Pt 5d": 1, "the rest": 12}, "states_at_the_fermi_level_per_eV_per_atom_of_its_element": {"Y 4d": 0.79, "Pt 5d": 0.1, "Al 3p": 0.35}}, "structure": {"cell": {"a": 9.753, "c": 9.522}, "sites": [["Y", "2a", 0, 0, 0], ["Y", "6h", 0.5427, 0.0854, 0.25], ["Y", "12k", 0.2055, 0.411, 0.0598], ["Pt", "2c", "1/3", "2/3", 0.25], ["Al", "6h", 0.8832, 0.7664, 0.25]], "relaxed_in": "r²SCAN", "starting_structure": "a calculated one from the Open Quantum Materials Database"}, "ground_state": {"method": "r²SCAN", "program": "our DFT code", "energy_above_hull_meV_per_atom": 2, "magnetic_order": "ferromagnetic", "kind_of_order_is_decided_in_this_method": false}, "notes_on_the_results": {"notes": ["Within 1.5 eV of the Fermi level the density of states, per eV and atom and averaged over about 0.1 eV, is highest (1.29) at +1.15 eV. Within 1.5 eV of the Fermi level it is lowest (0.54) at −1.40 eV.", "The remaining notes are on the crystal's structure and ground state.", "The magnetic order is undecided, since the lowest states are too close to rank with confidence. DFT often gives a metal weak moments that the real one lacks, so this one's may not be real."]}, "run_times": {"this_property": ["Our DFT code, r²SCAN single point with density of states (28 atoms, 100 k-points, 448-point k-mesh for the density of states, spin-polarised): 1.8 min on 16 vCPUs (AMD EPYC)."]}}